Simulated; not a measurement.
{"subject": "A step of wet etching: the Si–O bond of SiF₃–OSi(OH)₃, attacked in water by H₃PO₄, with 4 further water molecules", "context": "The cluster is a free molecule that stands for one site of SiO₂, with no lattice to hold it. The etchant is met in hot phosphoric acid. Clusters and etchants are crossed systematically, so this needn't be a workable etch, and one step's rate isn't a film's etch rate.", "cluster_smiles": "O[Si](O)(O)[O:2][Si:1](F)(F)F", "etchant_smiles": "[OH:3]P(O)(O)=O", "numbered_atoms": "1 is the centre, 2 leaves it, and 3 or an atom like it attacks. Protons on N, O, S and halogens are free to move, so the names are of the starting forms.", "total_charge": 0, "method": {"search": "A learned potential (OrbMol-v2), with a correction for the solvent that we fitted to DFT, searched at random for the complexes, intermediates and saddles, with protons passing directly or by way of the other molecules. It kept only paths on which the named etchant breaks the named bond, though a water may bind the centre too, and which leave the cluster's other bonds whole. So an attack by another of the molecules, on another bond or on a capping group may be faster. Most of that search ran on a quicker network that we taught to copy the potential, which then refined the lowest. All structures are closed shells, so no path by way of radicals, or of the solid's own electrons and holes, was searched.", "structures_and_vibrations": "B3LYP-D4 in PySCF, in a C-PCM continuum of water with SMD's radii (but at least 2 Å for metals), then converged the lowest candidates, followed each saddle downhill to both its ends by relaxations in short steps, and gave the vibrations, by differences of its forces. Its basis is def2-SVP on H to F, and def2-TZVP on heavier atoms without the main groups' f functions, with diffuse functions on N, chalcogens and halogens. Every structure, vibration and energy here is from DFT or beyond. ", "energies": "Final energies are single points by PySCF, in the def2-TZVPD basis with density fitting, in SMD's continuum of water at 25 °C, with SMD18's radii for Br and I and at least 2 Å for each metal. Elements past Kr have def2's scalar-relativistic core potentials, and there is no other relativity, no spin–orbit coupling and no counterpoise correction. The second continuum is C-PCM, with 1.2 times the van der Waals radii (1.32 Å for H, and at least 2.4 Å for metals) and no surface tensions. The values in a vacuum are on the same structures. There most ions with two or more negative charges don't bind their last electrons, which only the basis holds in. CCSD(T) is a composite estimate of its basis limit in a vacuum, with ωB97M-V's solvation energy added: Hartree–Fock in quadruple zeta, MP2's correlation extrapolated from triple and quadruple zeta (both by PySCF), and Psi4's DLPNO-CCSD(T) less its local MP2 in triple zeta, with its normal cut-offs, but for a tight one on pairs and looser ones on triples. The bases are jun-cc-pV(n+d)Z for H, B to F and Al to Cl, cc-pwCVnZ for the d block, and aug-cc-pwCVnZ less its highest diffuse shell for the heavier p block, with core potentials from Cu on. The d block's outer cores and the heavier p block's d shells are correlated, and other cores are frozen. On 14 small reactions of ours, the local approximation was 0.014 eV (0.6% of their mean size) from canonical CCSD(T) on average, and at most 0.04 eV (3%), and bound every complex a little too weakly.", "charges_and_bond_orders": "Charges, Wiberg's bond orders (both in intrinsic atomic orbitals) and frontier levels are ωB97M-V's in SMD. Atoms are numbered by their lines in that point's own structure, and angles are in degrees.", "free_energies": "A free energy adds to each method's energy the zero-point and thermal terms of a rigid rotor and harmonic oscillator, with Grimme's free-rotor entropy for soft modes, at 1 mol/L. Each state is the lowest arrangement that was found for it, with no symmetry number or entropy of conformers, so values are for one bond. Changes of conformer and of hydrogen bonds, the moves of protons away from an intermediate's centre or within the reactants' and products' complexes, and a metal's uptake of water are all taken to be fast.", "barriers_and_rates": "The barrier is the largest rise in free energy along the path, from the separate reactants, their complex, or any intermediate that is reached before that rise's top. B3LYP-D4, with estimated thermal terms, judges which minima off the path are so reached. But where such a minimum seemed deep enough to raise the barrier, and its way in lay within about 30 kJ/mol of that top, ωB97M-V at 25 °C settles it for all methods. Every method's barrier is along the path that is lowest by ωB97M-V, which needn't be its own lowest. Rates are Eyring's, with no tunnelling or recrossing. The continuum is that of pure water at 25 °C at every temperature, which is a rough stand-in for a hot or concentrated bath, and its own entropy is counted in the energy. Bringing molecules together costs a gas's entropy here, so a barrier from the separate reactants probably grows too fast with temperature, by roughly 15 kJ/mol in 100 K, and these rates give no reliable activation energy."}, "known_errors": "These calculations missed their check against measurements, in every method. On 31 measured rates of molecules in water, ωB97M-V's barriers are 13 kJ/mol (17%) off on average, which is over a hundredfold in rate. It orders 49 of 53 clearly different pairs of molecules' rates rightly, but its differences are about as far off as the measured ones are large. Against 19 etch rates of Si, Ge and their compounds, each taken as one site's barrier, it's 27 kJ/mol (30%) off, and orders only 16 of 21 clear pairs rightly, so it doesn't predict selectivities. Its 22 activation energies are 30 kJ/mol (51%) too low on average. No molecule tested an oxidation, fluoride's attack on Si, or any bond of Si or Ge but Si–O, and nothing tested HfO₂, ZrO₂, a low-k film or any III–V compound but AlN. For Si–O bonds, ωB97M-V's barriers are 13 kJ/mol (19%) too high on average for four methylsiloxanes with H₃O⁺ and OH⁻, but 30 (30%) too low against six etch rates of silica. In our own tests, three new searches in place of the one, with an earlier and less thorough way of following them up, moved 102 barriers by 4 kJ/mol (6%) on average, 13 of them by over 10, and by at most 26. Converging and vibrating the structures again in a triple-zeta basis on every atom moved 21 smaller cases' barriers by 1.2 kJ/mol (1.4%) on average, and by at most 4. The forces leave out the grid's response. Adding it, on a finer grid, moved 34 structures' free energies by 0.3 kJ/mol on average (0.4% of a typical barrier), and by at most 3.", "separate_reactants": {"about": "The zero of every level is the cluster alone at 1 mol/L, and the etchant together with its waters at 1 mol/L, each in the continuum.", "cluster": {"centre": "Si6", "centre's_charge": 2.16, "centre's_neighbours": [{"atoms": "Si6–O5", "group": "O(Si), which leaves", "length_ang": 1.58, "bond_order": 0.79, "charge": -1.03, "hydrogen_bonds_accepted": 0}, {"atoms": "Si6–F7", "group": "F", "length_ang": 1.584, "bond_order": 0.66, "charge": -0.57, "hydrogen_bonds_accepted": 0, "angle_from_the_leaving_atom": 112}, {"atoms": "Si6–F8", "group": "F", "length_ang": 1.582, "bond_order": 0.67, "charge": -0.57, "hydrogen_bonds_accepted": 0, "angle_from_the_leaving_atom": 111}, {"atoms": "Si6–F9", "group": "F", "length_ang": 1.584, "bond_order": 0.66, "charge": -0.57, "hydrogen_bonds_accepted": 0, "angle_from_the_leaving_atom": 112}], "highest_filled_eV": -11.769, "lowest_empty_eV": 0.443, "imaginary_modes_counted_as_real_per_cm": ["36i"]}, "etchant_with_its_waters": {"molecules": "H₃PO₄ + 4 H₂O", "highest_filled_eV": -11.133}}, "mechanism": "associative: the centre takes a new group, and the bond breaks afterwards", "lowest_path_found": [{"point": "the reactants' complex", "molecules": "Si₂H₃O₄F₃ + H₃PO₄ + 4 H₂O", "free_energy_at_25_C_kJ_per_mol": {"ωB97M-V": 13.0, "PBE0-D3(BJ)": 8.6, "r²SCAN-D4": 5.3, "LC-ωPBE-D3(BJ)": 11.7, "ωB97M-V in C-PCM": 19.6}, "energy_without_thermal_terms_by_ωB97M-V_kJ_per_mol": -53.2, "centre": "Si6", "centre's_charge": 2.14, "centre's_neighbours": [{"atoms": "Si6–O5", "group": "O(Si), which leaves", "length_ang": 1.575, "bond_order": 0.8, "charge": -1.02, "hydrogen_bonds_accepted": 0}, {"atoms": "Si6–F7", "group": "F", "length_ang": 1.588, "bond_order": 0.66, "charge": -0.57, "hydrogen_bonds_accepted": 0, "angle_from_the_leaving_atom": 111}, {"atoms": "Si6–F8", "group": "F", "length_ang": 1.583, "bond_order": 0.66, "charge": -0.56, "hydrogen_bonds_accepted": 0, "angle_from_the_leaving_atom": 112}, {"atoms": "Si6–F9", "group": "F", "length_ang": 1.583, "bond_order": 0.66, "charge": -0.56, "hydrogen_bonds_accepted": 0, "angle_from_the_leaving_atom": 114}]}, {"point": "saddle 1", "what": "Between the two ends of its descents, Si6–O14 forms.", "unstable_mode_per_cm": "152i", "that_mode_mostly_changes": ["Si6–O14"], "free_energy_at_25_C_kJ_per_mol": {"ωB97M-V": 21.6, "PBE0-D3(BJ)": 20.6, "r²SCAN-D4": 15.5, "LC-ωPBE-D3(BJ)": 22.0, "ωB97M-V in C-PCM": 24.0}, "energy_without_thermal_terms_by_ωB97M-V_kJ_per_mol": -49.0, "centre": "Si6", "centre's_charge": 2.08, "centre's_neighbours": [{"atoms": "Si6–O5", "group": "O(Si), which leaves", "length_ang": 1.601, "bond_order": 0.74, "charge": -1.02, "hydrogen_bonds_accepted": 0}, {"atoms": "Si6–F7", "group": "F", "length_ang": 1.597, "bond_order": 0.64, "charge": -0.57, "hydrogen_bonds_accepted": 0, "angle_from_the_leaving_atom": 119}, {"atoms": "Si6–F8", "group": "F", "length_ang": 1.627, "bond_order": 0.6, "charge": -0.6, "hydrogen_bonds_accepted": 0, "angle_from_the_leaving_atom": 100}, {"atoms": "Si6–F9", "group": "F", "length_ang": 1.595, "bond_order": 0.64, "charge": -0.57, "hydrogen_bonds_accepted": 0, "angle_from_the_leaving_atom": 120}, {"atoms": "Si6–O14", "group": "O(P)", "length_ang": 2.247, "bond_order": 0.23, "charge": -0.99, "hydrogen_bonds_accepted": 1, "angle_from_the_leaving_atom": 85}]}, {"point": "intermediate 1", "what": "an adduct", "molecules": "Si₂H₅PO₈F₃⁻ + H₃O⁺ + 3 H₂O", "free_energy_at_25_C_kJ_per_mol": {"ωB97M-V": 5.0, "PBE0-D3(BJ)": 1.6, "r²SCAN-D4": -2.1, "LC-ωPBE-D3(BJ)": 0.1, "ωB97M-V in C-PCM": 14.2}, "energy_without_thermal_terms_by_ωB97M-V_kJ_per_mol": -68.5, "centre": "Si6", "centre's_charge": 2.03, "centre's_neighbours": [{"atoms": "Si6–O5", "group": "O(Si), which leaves", "length_ang": 1.653, "bond_order": 0.67, "charge": -1.02, "hydrogen_bonds_accepted": 0}, {"atoms": "Si6–F7", "group": "F", "length_ang": 1.678, "bond_order": 0.54, "charge": -0.64, "hydrogen_bonds_accepted": 0, "angle_from_the_leaving_atom": 92}, {"atoms": "Si6–F8", "group": "F", "length_ang": 1.646, "bond_order": 0.58, "charge": -0.58, "hydrogen_bonds_accepted": 1, "angle_from_the_leaving_atom": 119}, {"atoms": "Si6–F9", "group": "F", "length_ang": 1.633, "bond_order": 0.6, "charge": -0.59, "hydrogen_bonds_accepted": 0, "angle_from_the_leaving_atom": 122}, {"atoms": "Si6–O13", "group": "O(P)", "length_ang": 1.767, "bond_order": 0.51, "charge": -0.98, "hydrogen_bonds_accepted": 0, "angle_from_the_leaving_atom": 91}]}, {"point": "saddle 2", "what": "Between the two ends of its descents, Si6–O18 forms.", "unstable_mode_per_cm": "73i", "that_mode_mostly_changes": ["Si6–O18"], "free_energy_at_25_C_kJ_per_mol": {"ωB97M-V": 28.9, "PBE0-D3(BJ)": 31.1, "r²SCAN-D4": 25.0, "LC-ωPBE-D3(BJ)": 28.3, "ωB97M-V in C-PCM": 38.4}, "energy_without_thermal_terms_by_ωB97M-V_kJ_per_mol": -46.3, "centre": "Si6", "centre's_charge": 2.0, "centre's_neighbours": [{"atoms": "Si6–O5", "group": "O(Si), which leaves", "length_ang": 1.685, "bond_order": 0.63, "charge": -1.01, "hydrogen_bonds_accepted": 1}, {"atoms": "Si6–F7", "group": "F", "length_ang": 1.688, "bond_order": 0.53, "charge": -0.61, "hydrogen_bonds_accepted": 1, "angle_from_the_leaving_atom": 90}, {"atoms": "Si6–F8", "group": "F", "length_ang": 1.64, "bond_order": 0.59, "charge": -0.6, "hydrogen_bonds_accepted": 0, "angle_from_the_leaving_atom": 148}, {"atoms": "Si6–F9", "group": "F", "length_ang": 1.637, "bond_order": 0.58, "charge": -0.59, "hydrogen_bonds_accepted": 1, "angle_from_the_leaving_atom": 107}, {"atoms": "Si6–O14", "group": "O(P)", "length_ang": 1.755, "bond_order": 0.54, "charge": -0.98, "hydrogen_bonds_accepted": 0, "angle_from_the_leaving_atom": 90}, {"atoms": "Si6–O18", "group": "OH₂", "length_ang": 2.899, "bond_order": 0.06, "charge": -0.7, "hydrogen_bonds_accepted": 1, "angle_from_the_leaving_atom": 74}]}, {"point": "intermediate 2", "what": "an adduct", "molecules": "Si₂H₇PO₉F₃⁻ + H₃O⁺ + 2 H₂O", "free_energy_at_25_C_kJ_per_mol": {"ωB97M-V": 15.0, "PBE0-D3(BJ)": 22.1, "r²SCAN-D4": 14.3, "LC-ωPBE-D3(BJ)": 12.1, "ωB97M-V in C-PCM": 26.9}, "energy_without_thermal_terms_by_ωB97M-V_kJ_per_mol": -67.2, "centre": "Si6", "centre's_charge": 1.95, "centre's_neighbours": [{"atoms": "Si6–O5", "group": "O(Si), which leaves", "length_ang": 1.715, "bond_order": 0.55, "charge": -1.04, "hydrogen_bonds_accepted": 0}, {"atoms": "Si6–F7", "group": "F", "length_ang": 1.687, "bond_order": 0.52, "charge": -0.64, "hydrogen_bonds_accepted": 0, "angle_from_the_leaving_atom": 92}, {"atoms": "Si6–F8", "group": "F", "length_ang": 1.68, "bond_order": 0.53, "charge": -0.64, "hydrogen_bonds_accepted": 0, "angle_from_the_leaving_atom": 95}, {"atoms": "Si6–F9", "group": "F", "length_ang": 1.684, "bond_order": 0.52, "charge": -0.64, "hydrogen_bonds_accepted": 0, "angle_from_the_leaving_atom": 172}, {"atoms": "Si6–O14", "group": "O(P)", "length_ang": 1.821, "bond_order": 0.46, "charge": -0.97, "hydrogen_bonds_accepted": 0, "angle_from_the_leaving_atom": 90}, {"atoms": "Si6–O18", "group": "OH₂", "length_ang": 1.906, "bond_order": 0.39, "charge": -0.69, "hydrogen_bonds_accepted": 0, "angle_from_the_leaving_atom": 87}]}, {"point": "saddle 3", "what": "Between the two ends of its descents, H23 moves from O17 to O5.", "unstable_mode_per_cm": "584i", "that_mode_mostly_changes": ["O5–H23", "O17–H23"], "free_energy_at_25_C_kJ_per_mol": {"ωB97M-V": 25.0, "PBE0-D3(BJ)": 32.6, "r²SCAN-D4": 19.0, "LC-ωPBE-D3(BJ)": 22.8, "ωB97M-V in C-PCM": 36.8}, "energy_without_thermal_terms_by_ωB97M-V_kJ_per_mol": -50.6, "centre": "Si6", "centre's_charge": 1.95, "centre's_neighbours": [{"atoms": "Si6–O5", "group": "OH(Si), which leaves", "length_ang": 1.828, "bond_order": 0.45, "charge": -0.92, "hydrogen_bonds_accepted": 0}, {"atoms": "Si6–F7", "group": "F", "length_ang": 1.664, "bond_order": 0.53, "charge": -0.62, "hydrogen_bonds_accepted": 0, "angle_from_the_leaving_atom": 89}, {"atoms": "Si6–F8", "group": "F", "length_ang": 1.665, "bond_order": 0.55, "charge": -0.63, "hydrogen_bonds_accepted": 0, "angle_from_the_leaving_atom": 176}, {"atoms": "Si6–F9", "group": "F", "length_ang": 1.703, "bond_order": 0.49, "charge": -0.62, "hydrogen_bonds_accepted": 1, "angle_from_the_leaving_atom": 87}, {"atoms": "Si6–O14", "group": "O(P)", "length_ang": 1.763, "bond_order": 0.52, "charge": -0.96, "hydrogen_bonds_accepted": 0, "angle_from_the_leaving_atom": 92}, {"atoms": "Si6–O18", "group": "OH₂", "length_ang": 1.869, "bond_order": 0.42, "charge": -0.69, "hydrogen_bonds_accepted": 0, "angle_from_the_leaving_atom": 88}], "other_changing_bonds": [{"atoms": "O5–H23", "length_ang": 1.209, "bond_order": 0.41}, {"atoms": "O17–H23", "length_ang": 1.213, "bond_order": 0.41}]}, {"point": "intermediate 3", "what": "an adduct", "molecules": "Si₂H₈PO₉F₃ + 3 H₂O", "free_energy_at_25_C_kJ_per_mol": {"ωB97M-V": 15.0, "PBE0-D3(BJ)": 25.7, "r²SCAN-D4": 13.3, "LC-ωPBE-D3(BJ)": 14.8, "ωB97M-V in C-PCM": 27.4}, "energy_without_thermal_terms_by_ωB97M-V_kJ_per_mol": -65.2, "centre": "Si6", "centre's_charge": 1.96, "centre's_neighbours": [{"atoms": "Si6–O5", "group": "OH(Si), which leaves", "length_ang": 1.894, "bond_order": 0.39, "charge": -0.85, "hydrogen_bonds_accepted": 0}, {"atoms": "Si6–F7", "group": "F", "length_ang": 1.671, "bond_order": 0.52, "charge": -0.61, "hydrogen_bonds_accepted": 0, "angle_from_the_leaving_atom": 85}, {"atoms": "Si6–F8", "group": "F", "length_ang": 1.655, "bond_order": 0.56, "charge": -0.62, "hydrogen_bonds_accepted": 0, "angle_from_the_leaving_atom": 177}, {"atoms": "Si6–F9", "group": "F", "length_ang": 1.671, "bond_order": 0.52, "charge": -0.61, "hydrogen_bonds_accepted": 1, "angle_from_the_leaving_atom": 87}, {"atoms": "Si6–O14", "group": "O(P)", "length_ang": 1.743, "bond_order": 0.55, "charge": -0.96, "hydrogen_bonds_accepted": 0, "angle_from_the_leaving_atom": 91}, {"atoms": "Si6–O18", "group": "OH₂", "length_ang": 1.871, "bond_order": 0.42, "charge": -0.69, "hydrogen_bonds_accepted": 0, "angle_from_the_leaving_atom": 87}]}, {"point": "saddle 4", "what": "Between the two ends of its descents, H31 moves from O18 to O17.", "unstable_mode_per_cm": "268i", "that_mode_mostly_changes": ["O18–H31", "O17–H31"], "free_energy_at_25_C_kJ_per_mol": {"ωB97M-V": 32.4, "PBE0-D3(BJ)": 35.7, "r²SCAN-D4": 25.2, "LC-ωPBE-D3(BJ)": 27.3, "ωB97M-V in C-PCM": 44.6}, "energy_without_thermal_terms_by_ωB97M-V_kJ_per_mol": -46.1, "note": "By ωB97M-V, with the thermal terms, it lies under a neighbouring minimum, and so is no barrier from that side.", "centre": "Si6", "centre's_charge": 1.96, "centre's_neighbours": [{"atoms": "Si6–O5", "group": "OH(Si), which leaves", "length_ang": 1.973, "bond_order": 0.34, "charge": -0.84, "hydrogen_bonds_accepted": 0}, {"atoms": "Si6–F7", "group": "F", "length_ang": 1.675, "bond_order": 0.54, "charge": -0.63, "hydrogen_bonds_accepted": 0, "angle_from_the_leaving_atom": 86}, {"atoms": "Si6–F8", "group": "F", "length_ang": 1.692, "bond_order": 0.51, "charge": -0.6, "hydrogen_bonds_accepted": 1, "angle_from_the_leaving_atom": 86}, {"atoms": "Si6–F9", "group": "F", "length_ang": 1.662, "bond_order": 0.55, "charge": -0.63, "hydrogen_bonds_accepted": 0, "angle_from_the_leaving_atom": 179}, {"atoms": "Si6–O14", "group": "O(P)", "length_ang": 1.761, "bond_order": 0.51, "charge": -0.97, "hydrogen_bonds_accepted": 0, "angle_from_the_leaving_atom": 86}, {"atoms": "Si6–O18", "group": "OH", "length_ang": 1.774, "bond_order": 0.52, "charge": -0.79, "hydrogen_bonds_accepted": 1, "angle_from_the_leaving_atom": 88}], "other_changing_bonds": [{"atoms": "O17–H31", "length_ang": 1.165, "bond_order": 0.46}, {"atoms": "O18–H31", "length_ang": 1.249, "bond_order": 0.38}]}, {"point": "intermediate 4", "what": "an adduct", "molecules": "Si₂H₇PO₉F₃⁻ + H₃O⁺ + 2 H₂O", "free_energy_at_25_C_kJ_per_mol": {"ωB97M-V": 36.0, "PBE0-D3(BJ)": 40.0, "r²SCAN-D4": 30.0, "LC-ωPBE-D3(BJ)": 31.8, "ωB97M-V in C-PCM": 49.4}, "energy_without_thermal_terms_by_ωB97M-V_kJ_per_mol": -44.5, "centre": "Si6", "centre's_charge": 1.96, "centre's_neighbours": [{"atoms": "Si6–O5", "group": "OH(Si), which leaves", "length_ang": 2.012, "bond_order": 0.32, "charge": -0.84, "hydrogen_bonds_accepted": 0}, {"atoms": "Si6–F7", "group": "F", "length_ang": 1.676, "bond_order": 0.54, "charge": -0.63, "hydrogen_bonds_accepted": 0, "angle_from_the_leaving_atom": 86}, {"atoms": "Si6–F8", "group": "F", "length_ang": 1.695, "bond_order": 0.51, "charge": -0.6, "hydrogen_bonds_accepted": 1, "angle_from_the_leaving_atom": 85}, {"atoms": "Si6–F9", "group": "F", "length_ang": 1.663, "bond_order": 0.55, "charge": -0.63, "hydrogen_bonds_accepted": 0, "angle_from_the_leaving_atom": 178}, {"atoms": "Si6–O14", "group": "O(P)", "length_ang": 1.762, "bond_order": 0.51, "charge": -0.97, "hydrogen_bonds_accepted": 0, "angle_from_the_leaving_atom": 86}, {"atoms": "Si6–O18", "group": "OH", "length_ang": 1.753, "bond_order": 0.55, "charge": -0.83, "hydrogen_bonds_accepted": 1, "angle_from_the_leaving_atom": 88}]}, {"point": "saddle 5", "what": "Between the two ends of its descents, Si6–O5 breaks.", "unstable_mode_per_cm": "22i", "that_mode_mostly_changes": ["O5–Si6"], "free_energy_at_25_C_kJ_per_mol": {"ωB97M-V": 40.8, "PBE0-D3(BJ)": 42.1, "r²SCAN-D4": 34.1, "LC-ωPBE-D3(BJ)": 38.7, "ωB97M-V in C-PCM": 52.7}, "energy_without_thermal_terms_by_ωB97M-V_kJ_per_mol": -40.0, "centre": "Si6", "centre's_charge": 2.01, "centre's_neighbours": [{"atoms": "Si6–O5", "group": "OH(Si), which leaves", "length_ang": 2.802, "bond_order": 0.07, "charge": -0.9, "hydrogen_bonds_accepted": 0}, {"atoms": "Si6–F7", "group": "F", "length_ang": 1.67, "bond_order": 0.56, "charge": -0.62, "hydrogen_bonds_accepted": 0, "angle_from_the_leaving_atom": 84}, {"atoms": "Si6–F8", "group": "F", "length_ang": 1.673, "bond_order": 0.54, "charge": -0.59, "hydrogen_bonds_accepted": 1, "angle_from_the_leaving_atom": 74}, {"atoms": "Si6–F9", "group": "F", "length_ang": 1.627, "bond_order": 0.59, "charge": -0.6, "hydrogen_bonds_accepted": 0, "angle_from_the_leaving_atom": 174}, {"atoms": "Si6–O14", "group": "O(P)", "length_ang": 1.731, "bond_order": 0.54, "charge": -0.97, "hydrogen_bonds_accepted": 0, "angle_from_the_leaving_atom": 79}, {"atoms": "Si6–O18", "group": "OH", "length_ang": 1.706, "bond_order": 0.63, "charge": -0.85, "hydrogen_bonds_accepted": 1, "angle_from_the_leaving_atom": 81}]}, {"point": "the products' complex", "molecules": "SiH₃PO₅F₃⁻ + SiH₄O₄ + H₃O⁺ + 2 H₂O", "free_energy_at_25_C_kJ_per_mol": {"ωB97M-V": 17.7, "PBE0-D3(BJ)": 16.1, "r²SCAN-D4": 11.8, "LC-ωPBE-D3(BJ)": 15.9, "ωB97M-V in C-PCM": 28.8}, "energy_without_thermal_terms_by_ωB97M-V_kJ_per_mol": -59.7, "centre": "Si6", "centre's_charge": 2.02, "centre's_neighbours": [{"atoms": "Si6–O5", "group": "OH(Si), which leaves", "length_ang": 4.958, "bond_order": 0, "charge": -0.94, "hydrogen_bonds_accepted": 0}, {"atoms": "Si6–F7", "group": "F", "length_ang": 1.68, "bond_order": 0.53, "charge": -0.64, "hydrogen_bonds_accepted": 0}, {"atoms": "Si6–F8", "group": "F", "length_ang": 1.706, "bond_order": 0.48, "charge": -0.61, "hydrogen_bonds_accepted": 1}, {"atoms": "Si6–F9", "group": "F", "length_ang": 1.632, "bond_order": 0.61, "charge": -0.6, "hydrogen_bonds_accepted": 0}, {"atoms": "Si6–O14", "group": "O(P)", "length_ang": 1.691, "bond_order": 0.6, "charge": -0.97, "hydrogen_bonds_accepted": 0}, {"atoms": "Si6–O18", "group": "OH", "length_ang": 1.664, "bond_order": 0.7, "charge": -0.88, "hydrogen_bonds_accepted": 1}]}], "barrier": {"at_25_C_kJ_per_mol": {"ωB97M-V": 40.8, "PBE0-D3(BJ)": 42.1, "r²SCAN-D4": 36.2, "LC-ωPBE-D3(BJ)": 38.7, "ωB97M-V in C-PCM": 52.7}, "range_over_the_methods_kJ_per_mol": 16.5, "that_range_as_percent_of_ωB97M-V's_barrier": 40, "by_ωB97M-V_it_runs": "from the separate reactants to saddle 5", "its_parts_by_ωB97M-V_kJ_per_mol": {"energy_in_a_vacuum": -28.9, "the_continuum": -11.1, "zero_point_energy": 13.9, "thermal_enthalpy": -6.6, "minus_T_times_entropy": 73.5}, "the_same_rise_by_the_structures'_B3LYP-D4_kJ_per_mol": 27.5}, "rates": [{"celsius": 25, "barrier_by_ωB97M-V_kJ_per_mol": 40.8, "log10_of_the_rate_per_second_with_1_mol_per_L_of_etchant": {"ωB97M-V": 5.6, "PBE0-D3(BJ)": 5.4, "r²SCAN-D4": 6.5, "LC-ωPBE-D3(BJ)": 6.0, "ωB97M-V in C-PCM": 3.6}, "log10_of_the_dilute_rate_constant_from_the_separate_reactants_by_ωB97M-V_L_per_mol_s": 5.6}, {"celsius": 80, "barrier_by_ωB97M-V_kJ_per_mol": 54.3, "log10_of_the_rate_per_second_with_1_mol_per_L_of_etchant": {"ωB97M-V": 4.8, "PBE0-D3(BJ)": 4.6, "r²SCAN-D4": 5.8, "LC-ωPBE-D3(BJ)": 5.2, "ωB97M-V in C-PCM": 3.1}}, {"celsius": 160, "barrier_by_ωB97M-V_kJ_per_mol": 73.9, "log10_of_the_rate_per_second_with_1_mol_per_L_of_etchant": {"ωB97M-V": 4.0, "PBE0-D3(BJ)": 3.9, "r²SCAN-D4": 4.9, "LC-ωPBE-D3(BJ)": 4.3, "ωB97M-V in C-PCM": 2.6}}], "other_minima": [{"point": "intermediate 5", "what": "an adduct", "molecules": "Si₂H₄O₅F₃⁻ + H₃PO₄ + H₃O⁺ + 2 H₂O", "free_energy_at_25_C_kJ_per_mol": {"ωB97M-V": 8.5, "PBE0-D3(BJ)": 3.4, "r²SCAN-D4": -2.0, "LC-ωPBE-D3(BJ)": 4.0, "ωB97M-V in C-PCM": 18.6}, "energy_without_thermal_terms_by_ωB97M-V_kJ_per_mol": -68.6, "centre": "Si6", "centre's_charge": 2.0, "centre's_neighbours": [{"atoms": "Si6–O5", "group": "O(Si), which leaves", "length_ang": 1.658, "bond_order": 0.66, "charge": -1.02, "hydrogen_bonds_accepted": 0}, {"atoms": "Si6–F7", "group": "F", "length_ang": 1.714, "bond_order": 0.5, "charge": -0.64, "hydrogen_bonds_accepted": 0, "angle_from_the_leaving_atom": 92}, {"atoms": "Si6–F8", "group": "F", "length_ang": 1.634, "bond_order": 0.61, "charge": -0.6, "hydrogen_bonds_accepted": 0, "angle_from_the_leaving_atom": 118}, {"atoms": "Si6–F9", "group": "F", "length_ang": 1.714, "bond_order": 0.48, "charge": -0.62, "hydrogen_bonds_accepted": 1, "angle_from_the_leaving_atom": 91}, {"atoms": "Si6–O18", "group": "OH", "length_ang": 1.671, "bond_order": 0.68, "charge": -0.86, "hydrogen_bonds_accepted": 1, "angle_from_the_leaving_atom": 120}]}], "net_reaction": {"about": "That bond's reaction with the neutral reagent, between separate molecules in the continuum with no explicit water, each at 1 mol/L but for water, which is pure. Against eight measured equilibria, ωB97M-V's net reactions are 28 kJ/mol (109%) too favourable for the four in which HF replaces a borate's OH, and 6 (47%) off on average for the rest.", "smiles": "O=P(O)(O)O + O[Si](O)(O)O[Si](F)(F)F >> O=P(O)(O)O[Si](F)(F)F + O[Si](O)(O)O", "free_energy_at_25_C_kJ_per_mol": {"ωB97M-V": 23.7, "PBE0-D3(BJ)": 23.8, "r²SCAN-D4": 23.9, "LC-ωPBE-D3(BJ)": 24.0, "CCSD(T)": 24.0, "ωB97M-V in C-PCM": 25.8}, "energy_without_thermal_terms_by_ωB97M-V_kJ_per_mol": 24.8}, "other_saddles_or_held_points": {"about": "These are the structures' own B3LYP-D4 energies, with no thermal terms, above the reactants' complex. None is on the paths above.", "list": [{"between": ["intermediate 5", "an adduct"], "is_a_saddle": true, "energy_kJ_per_mol": -2.7, "changing_bonds_ang": ["O–H 1.30", "O–H 1.13"]}, {"between": ["the reactants' complex", "an adduct"], "is_a_saddle": true, "energy_kJ_per_mol": 5.1, "changing_bonds_ang": ["Si–O 2.23"]}, {"between": ["the products' complex", "intermediate 3"], "is_a_saddle": true, "energy_kJ_per_mol": 28.2, "changing_bonds_ang": ["O–Si 2.90", "O–H 1.44", "O–H 1.06"]}, {"between": ["the products' complex", "intermediate 1"], "is_a_saddle": true, "energy_kJ_per_mol": 38.5, "changing_bonds_ang": ["O–Si 2.26", "O–H 1.57"]}]}, "starts_in_the_search": 9578, "doubts": ["Some of these results are doubtful; see the notes after them."], "series": ["Si–OSi(OH)₃, with OH or F on the centre, in which what changes is the number of F groups on the centre", "SiF–OSi(OH)₃, with F or OSi(OH)₃ on the centre, in which what changes is the number of OSi(OH)₃ groups on the centre", "SiF₃ bound to another Si through O, in which what changes is the group that leaves", "SiF₃ bound to a glass's dopant through O, in which what changes is the group that leaves", "MF₃–OM(OH)₃, in which what changes is the element M", "MF₃–OSi(OH)₃, in which what changes is the element M", "SiF₃–OSi(OH)₃ with each etchant"], "structures_ang": {"the separate cluster": ["O -0.281 1.280 1.276", "Si -0.908 -0.029 0.536", "O -2.305 0.234 -0.246", "O -1.263 -1.268 1.523", "O 0.275 -0.456 -0.522", "Si 1.671 -0.263 -1.237", "F 1.926 1.240 -1.670", "F 1.758 -1.148 -2.545", "F 2.882 -0.685 -0.307", "H -0.795 1.749 1.951", "H -2.367 0.950 -0.896", "H -0.592 -1.604 2.136"], "the reactants' complex": ["O -2.190 1.916 1.296", "Si -2.822 0.493 0.850", "O -4.416 0.445 1.178", "O -2.023 -0.775 1.488", "O -2.750 0.325 -0.785", "Si -2.455 0.719 -2.281", "F -3.811 0.984 -3.064", "F -1.722 -0.439 -3.074", "F -1.600 2.042 -2.438", "O 1.752 0.338 1.047", "P 1.165 1.206 -0.140", "O 0.491 0.208 -1.138", "O 2.351 1.853 -0.932", "O 0.276 2.262 0.406", "O 3.156 -1.709 0.184", "O -0.327 -2.045 -0.269", "O -0.015 -0.349 3.120", "O 4.016 0.070 -1.792", "H -1.249 2.092 1.012", "H -4.709 0.355 2.097", "H -1.300 -0.598 2.166", "H 2.302 -0.463 0.774", "H 0.185 -0.712 -0.789", "H 3.014 1.183 -1.326", "H 2.569 -2.434 -0.087", "H 3.804 -2.109 0.787", "H -1.030 -1.748 0.356", "H -0.790 -2.535 -0.966", "H 0.667 -0.063 2.476", "H -0.140 0.411 3.710", "H 3.803 -0.253 -2.682", "H 3.796 -0.673 -1.185"], "saddle 1": ["O -1.793 2.368 0.458", "Si -0.198 2.267 0.685", "O 0.662 1.912 -0.685", "O 0.371 3.701 1.195", "O 0.191 1.067 1.708", "Si 0.327 -0.419 2.288", "F -0.992 -1.174 2.778", "F 0.933 -0.091 3.762", "F 1.522 -1.349 1.790", "O -1.194 -2.374 -1.760", "P -0.082 -1.599 -1.000", "O 0.409 -0.434 -1.941", "O 1.058 -2.645 -0.902", "O -0.554 -1.043 0.318", "O -3.070 0.015 0.343", "O 3.425 -1.778 -0.776", "O -3.434 -1.188 -2.080", "O 3.302 0.852 -0.162", "H -2.342 1.538 0.417", "H 0.739 2.597 -1.371", "H -0.129 4.218 1.844", "H -2.088 -1.884 -1.916", "H 2.418 1.221 -0.362", "H 2.034 -2.287 -0.821", "H -2.245 -0.516 0.449", "H -3.638 -0.211 1.095", "H 3.395 -0.815 -0.522", "H 3.925 -2.218 -0.071", "H -3.409 -0.540 -2.802", "H -3.476 -0.658 -1.247", "H 3.428 1.013 0.786", "H 0.505 0.454 -1.497"], "intermediate 1": ["O 1.367 0.436 -2.592", "Si 2.065 -0.724 -1.671", "O 2.726 0.018 -0.358", "O 3.315 -1.466 -2.410", "O 0.919 -1.799 -1.300", "Si -0.484 -1.961 -0.441", "F -0.452 -3.631 -0.609", "F -0.400 -2.143 1.192", "F -1.946 -1.929 -1.166", "O -0.734 2.180 0.432", "P -1.521 0.970 0.015", "O -2.627 0.591 1.069", "O -0.560 -0.212 -0.203", "O -2.378 1.188 -1.273", "O -1.911 0.925 3.598", "O 0.558 -0.208 3.049", "O -1.226 0.569 -3.474", "O 1.489 1.527 1.451", "H 1.921 1.116 -3.007", "H 3.446 -0.429 0.115", "H 3.147 -2.111 -3.113", "H -1.507 -0.310 -3.775", "H -2.370 0.725 2.030", "H 0.291 -0.941 2.462", "H -1.893 1.857 3.872", "H -2.483 0.478 4.244", "H -0.296 0.186 3.346", "H 1.161 0.818 2.143", "H -0.278 0.468 -3.222", "H -1.927 0.939 -2.162", "H 1.976 1.009 0.745", "H 0.611 1.866 1.011"], "saddle 2": ["O 2.032 2.013 1.235", "Si 1.943 0.383 1.263", "O 3.429 -0.291 1.262", "O 1.157 -0.151 2.596", "O 1.108 0.013 -0.089", "Si 0.870 -1.263 -1.164", "F 2.241 -2.037 -0.556", "F 0.226 -2.747 -1.429", "F 1.571 -0.827 -2.578", "O -1.923 0.998 -3.080", "P -1.505 0.697 -1.604", "O -2.720 0.673 -0.736", "O -0.493 1.855 -1.213", "O -0.713 -0.625 -1.573", "O -2.418 -0.459 1.521", "O 0.145 0.648 -4.627", "O -1.181 1.185 3.153", "O -0.428 -2.070 1.299", "H 2.328 2.496 2.021", "H 3.516 -1.088 0.711", "H 0.350 0.348 2.874", "H -1.160 0.890 -3.746", "H 0.169 -1.692 1.976", "H -2.564 0.009 0.611", "H -2.024 0.220 2.155", "H -1.684 -1.165 1.395", "H -0.036 0.108 -5.414", "H 0.721 0.096 -4.065", "H -1.494 1.189 4.073", "H -1.169 2.117 2.878", "H -0.541 -3.007 1.522", "H 0.247 1.485 -0.673"], "intermediate 2": ["O -0.873 0.585 2.861", "Si -1.404 -0.725 2.020", "O -0.522 -2.083 2.362", "O -2.965 -0.938 2.462", "O -1.099 -0.415 0.502", "Si -1.410 -0.570 -1.178", "F -2.989 -0.001 -1.007", "F -1.893 -2.176 -1.081", "F -1.548 -0.543 -2.855", "O 2.487 -2.292 -1.552", "P 1.434 -1.634 -0.563", "O 2.172 -0.659 0.301", "O 0.910 -2.861 0.276", "O 0.326 -1.054 -1.441", "O 2.151 1.803 -0.039", "O -0.145 2.470 0.989", "O 1.471 1.838 -2.595", "O -0.867 1.249 -1.349", "H -1.116 0.714 3.790", "H -0.560 -2.517 3.227", "H -3.433 -1.732 2.163", "H 2.107 -2.861 -2.244", "H 2.174 0.760 0.118", "H 0.388 -2.634 1.099", "H 1.309 2.134 0.420", "H 1.988 1.908 -1.025", "H -0.349 3.393 1.205", "H -0.408 1.925 1.769", "H 1.902 1.143 -3.119", "H 1.531 2.648 -3.127", "H -0.066 1.421 -1.905", "H -0.703 1.705 -0.483"], "saddle 3": ["O -1.116 -2.243 -1.079", "Si -1.540 -1.080 -0.034", "O -1.620 -1.548 1.523", "O -3.047 -0.568 -0.423", "O -0.459 0.188 -0.045", "Si 0.399 1.057 -1.405", "F -0.808 0.566 -2.439", "F 1.170 1.938 -2.590", "F 1.498 1.618 -0.231", "O 3.615 -1.544 -1.663", "P 2.201 -1.403 -0.958", "O 1.513 -2.708 -0.788", "O 2.593 -0.773 0.444", "O 1.397 -0.356 -1.742", "O 0.888 -1.320 2.719", "O -3.103 2.225 -0.390", "O 0.002 1.104 2.148", "O -0.641 2.562 -1.017", "H -0.173 -2.549 -1.037", "H -0.776 -1.608 2.027", "H -3.402 -0.794 -1.297", "H 3.618 -2.084 -2.473", "H -0.233 0.679 1.037", "H 2.475 0.202 0.471", "H 1.234 -1.747 3.518", "H 1.595 -1.370 2.046", "H -3.310 2.558 0.497", "H -3.226 1.250 -0.340", "H 0.695 1.782 2.067", "H 0.421 0.322 2.606", "H -0.237 3.206 -0.413", "H -1.622 2.438 -0.738"], "intermediate 3": ["O -3.264 -0.486 -0.662", "Si -1.993 -1.123 0.127", "O -1.613 -2.611 -0.356", "O -2.449 -1.031 1.687", "O -0.632 -0.127 -0.021", "Si 0.153 0.597 -1.586", "F -0.906 -0.399 -2.411", "F 0.753 1.266 -2.975", "F 0.994 1.640 -0.587", "O 3.248 -2.165 -1.483", "P 1.827 -1.891 -0.821", "O 0.899 -3.045 -0.974", "O 2.054 -1.614 0.708", "O 1.426 -0.591 -1.532", "O 2.675 0.831 1.405", "O -1.599 2.903 0.790", "O 0.030 1.011 2.161", "O -1.191 1.898 -1.541", "H -3.232 -0.457 -1.630", "H -0.666 -2.827 -0.600", "H -1.963 -1.535 2.356", "H 3.665 -2.999 -1.205", "H -0.329 0.305 0.868", "H 2.397 -0.702 0.968", "H 2.433 1.338 0.606", "H 3.563 1.120 1.666", "H -1.074 2.355 1.412", "H -2.520 2.811 1.081", "H 1.013 1.018 2.187", "H -0.265 0.531 2.951", "H -1.400 2.311 -0.624", "H -2.035 1.667 -1.965"], "saddle 4": ["O 1.586 -1.719 0.184", "Si 0.522 -1.604 -1.025", "O 1.075 -0.716 -2.279", "O 0.202 -3.145 -1.431", "O -0.889 -0.844 -0.521", "Si -1.481 1.033 -0.664", "F -2.990 0.410 -1.038", "F -1.012 0.929 -2.287", "F -1.968 2.614 -0.811", "O 2.500 2.267 0.109", "P 1.224 1.715 0.820", "O 0.750 2.888 1.770", "O 1.486 0.516 1.682", "O 0.182 1.465 -0.278", "O -2.013 -2.407 1.254", "O 3.367 0.805 -1.816", "O -0.783 -0.432 2.696", "O -1.881 0.964 1.062", "H 1.662 -0.939 0.792", "H 0.451 -0.028 -2.595", "H -0.292 -3.333 -2.244", "H 2.859 1.705 -0.673", "H 0.525 3.725 1.327", "H -1.437 -1.407 0.114", "H -1.844 -3.353 1.111", "H -2.834 1.007 1.238", "H 2.603 0.239 -2.070", "H 3.588 1.315 -2.611", "H -1.008 -1.341 2.390", "H 0.167 -0.244 2.448", "H -1.349 0.245 1.935", "H -2.968 -2.332 1.409"], "intermediate 4": ["O 1.547 -1.680 0.086", "Si 0.486 -1.543 -1.125", "O 1.046 -0.637 -2.363", "O 0.174 -3.079 -1.558", "O -0.925 -0.791 -0.613", "Si -1.496 1.135 -0.727", "F -3.013 0.534 -1.112", "F -1.029 1.016 -2.353", "F -1.947 2.728 -0.886", "O 2.496 2.320 0.098", "P 1.204 1.763 0.765", "O 0.767 3.013 1.635", "O 1.440 0.542 1.611", "O 0.183 1.515 -0.354", "O -1.910 -2.399 1.266", "O 3.320 0.925 -1.886", "O -0.778 -0.394 2.629", "O -1.875 1.057 0.982", "H 1.624 -0.905 0.701", "H 0.427 0.064 -2.661", "H -0.319 -3.255 -2.374", "H 2.858 1.761 -0.688", "H 0.015 2.849 2.231", "H -1.444 -1.338 0.044", "H -1.642 -3.327 1.167", "H -2.825 1.127 1.160", "H 2.577 0.315 -2.102", "H 4.064 0.349 -1.647", "H -1.018 -1.303 2.306", "H 0.173 -0.194 2.360", "H -1.317 0.253 1.947", "H -2.862 -2.420 1.460"], "saddle 5": ["O 1.456 -1.740 0.068", "Si 0.436 -1.674 -1.197", "O 0.941 -0.632 -2.365", "O 0.478 -3.209 -1.761", "O -1.066 -1.161 -0.788", "Si -1.557 1.598 -0.751", "F -3.078 1.147 -1.275", "F -1.006 1.252 -2.292", "F -1.742 3.211 -0.854", "O 2.479 2.239 0.090", "P 1.189 1.754 0.801", "O 0.841 3.021 1.683", "O 1.371 0.512 1.630", "O 0.106 1.556 -0.273", "O -1.701 -2.581 1.526", "O 3.246 0.815 -1.870", "O -0.910 -0.310 2.527", "O -2.020 1.227 0.849", "H 1.492 -0.959 0.669", "H 0.339 0.124 -2.527", "H 0.007 -3.413 -2.583", "H 2.813 1.654 -0.699", "H 0.154 2.876 2.358", "H -1.471 -1.625 -0.023", "H -1.153 -3.378 1.622", "H -2.981 1.141 0.952", "H 2.479 0.235 -2.095", "H 3.962 0.211 -1.616", "H -1.144 -1.248 2.232", "H 0.056 -0.116 2.278", "H -1.424 0.314 1.881", "H -2.594 -2.842 1.804"], "the products' complex": ["O -3.484 -1.848 0.707", "Si -2.126 -0.945 0.863", "O -1.280 -1.117 -0.539", "O -1.251 -1.579 2.072", "O -2.592 0.602 1.083", "Si 2.260 0.047 1.940", "F 3.629 -0.582 2.684", "F 0.876 0.698 1.183", "F 2.690 1.555 2.392", "O 1.978 0.561 -1.732", "P 2.299 -0.694 -1.003", "O 3.480 -1.414 -1.765", "O 1.156 -1.751 -0.940", "O 2.844 -0.485 0.444", "O -0.784 2.551 0.360", "O -2.031 0.201 -2.774", "O -0.155 1.889 -2.052", "O 1.234 -0.894 2.852", "H -4.173 -1.784 1.385", "H -1.619 -0.682 -1.362", "H -0.352 -1.255 2.331", "H -1.985 1.346 0.861", "H 3.845 -2.207 -1.334", "H -0.829 3.480 0.634", "H -0.032 2.141 0.839", "H -0.436 2.224 -1.129", "H -1.901 -0.260 -3.620", "H -2.932 0.564 -2.807", "H 0.696 1.323 -1.919", "H -0.883 1.274 -2.383", "H 1.660 -1.507 3.470", "H 0.198 -1.452 -0.743"], "intermediate 5": ["O -2.554 -0.173 -0.247", "Si -2.027 1.337 0.037", "O -3.286 2.271 0.480", "O -1.311 1.862 -1.372", "O -0.942 1.428 1.230", "Si 0.691 1.609 1.457", "F 0.809 2.781 0.212", "F 1.194 2.738 2.525", "F 0.654 0.472 2.740", "O -0.441 -1.760 -0.937", "P 0.332 -2.614 0.025", "O -0.514 -3.118 1.223", "O 0.788 -3.996 -0.591", "O 1.635 -1.925 0.529", "O 2.560 1.013 -1.950", "O -1.266 -1.415 2.937", "O 0.218 0.069 -2.563", "O 1.765 0.608 0.658", "H -1.867 -0.842 -0.489", "H -4.082 2.295 -0.072", "H -0.655 2.572 -1.236", "H -2.129 -1.036 2.704", "H 2.074 0.899 -0.229", "H 3.330 0.478 -2.204", "H 0.053 -0.739 -1.946", "H 2.729 1.902 -2.304", "H 1.159 0.410 -2.383", "H 1.302 -3.935 -1.415", "H -0.628 -0.667 2.884", "H -0.405 0.782 -2.215", "H -0.841 -2.408 1.909", "H 1.655 -0.897 0.601"]}, "notes_on_the_results": {"doubts": ["For saddle 5: the surface is so flat that the vibrations don't confirm it as a saddle."]}, "run_times": ["search by a learned potential (OrbMol-v2) plus a model of solvation (32 atoms): 1,052 s on 32 vCPUs (AMD EPYC).", "convergence of saddles, with the descents to their ends, by B3LYP-D4 in C-PCM water, in PySCF, 9 runs (32 atoms): 566 to 1,687 s each on 16 vCPUs (AMD EPYC, Intel Xeon).", "relaxation of the lowest candidates by B3LYP-D4 in C-PCM water, in PySCF, 9 runs (32 atoms): 60 to 1,078 s each on 16 vCPUs (AMD EPYC, Intel Xeon).", "vibrations by B3LYP-D4 in C-PCM water, in PySCF, 12 runs (32 atoms): 1,212 to 2,354 s each on 32 vCPUs (AMD EPYC, Intel Xeon).", "def2-TZVPD single points in PySCF, in four functionals in SMD water, and in ωB97M-V also in C-PCM and a vacuum, 14 runs (32 atoms): 1,196 to 2,152 s each on 8 vCPUs (AMD EPYC, Intel Xeon).", "search by a learned potential (OrbMol-v2) plus a model of solvation, 3 runs (11 to 20 atoms): 78 to 636 s each on 16 vCPUs (Intel Xeon).", "relaxation of the lowest candidates by B3LYP-D4 in C-PCM water, in PySCF, 4 runs (8 to 12 atoms): 57 to 437 s each on 4 vCPUs (AMD EPYC).", "vibrations by B3LYP-D4 in C-PCM water, in PySCF, 3 runs (11 to 20 atoms): 85 to 343 s each on 16 vCPUs (AMD EPYC).", "relaxation of the lowest candidates by B3LYP-D4 in C-PCM water, in PySCF (20 atoms): 182 s on 8 vCPUs (AMD EPYC).", "search by a learned potential (OrbMol-v2) plus a model of solvation, 2 runs (8 to 9 atoms): 161 to 208 s each on 4 vCPUs (AMD EPYC).", "vibrations by B3LYP-D4 in C-PCM water, in PySCF, 2 runs (8 to 9 atoms): 62 to 79 s each on 4 vCPUs (AMD EPYC).", "def2-TZVPD single points in PySCF, in four functionals in SMD water, and in ωB97M-V also in C-PCM and a vacuum, 5 runs (8 to 20 atoms): 118 to 464 s each on 4 vCPUs (AMD EPYC, Intel Xeon)."]}